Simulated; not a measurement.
{"formula": "Sr8Ga2Al", "space_group": "C2/m", "property": "magnetic ground state among collinear orders", "method": {"name": "r²SCAN", "program": "dft", "known_error": "On metals with no moment on V to Ni or in an f shell in our tests, it told rightly whether a magnet has a net moment or is an antiferromagnet in 4 of 7, gave moments to 7 of 18 that have no magnetic order, and made weak magnets' moments several times too large. Its competing phases and elements may have used any of our builds. Put on one zero, their energies agreed within 0.13 meV per atom in nine of ten, but about one magnetic run in fifty ended in another state."}, "notes": ["The moments are spins alone, and a site's is that within a sphere whose radius is about 0.4 of its atom's shortest bond.", "A label such as Sr1 counts that element's sites, in the structure's order.", "The polarisation is averaged over about 0.1 eV."], "caution": "Some of these results are doubtful; see the notes after them.", "structure": {"cell": {"a": 20.053, "b": 5.68, "c": 7.958, "beta": 109.35}, "sites": [["Sr", "4i", 0.0976, 0, 0.4516], ["Sr", "4i", 0.1709, 0, 0.9637], ["Sr", "4i", 0.2987, 0, 0.6868], ["Sr", "4i", 0.4671, 0, 0.2079], ["Ga", "4i", 0.3175, 0, 0.3005], ["Al", "2a", 0, 0, 0]], "relaxed_in": "r²SCAN", "starting_structure": "a calculated one from the Alexandria database"}, "values": {"magnetic_order": "ferromagnetic", "kind_of_order_is_decided_in_this_method": false, "net_moment_μB_per_formula_unit": 0.98, "magnetisation_T": 0.027, "site_moments_μB": {"Sr1": 0.07, "Sr3": 0.03, "Sr4": 0.03, "Ga": -0.05, "Al": -0.19}, "spin_polarisation_at_fermi_level_percent": 95, "list_of_orders": [{"order": "parallel spins", "energy_meV_per_magnetic_atom": 0}, {"order": "spins opposed in none of the Al–Al pairs at 5.68 Å, none at 7.96 Å and all at 10.42 Å", "energy_meV_per_magnetic_atom": 3.3}, {"order": "spins opposed in none of the Al–Al pairs at 5.68 Å, all at 7.96 Å and none at 10.42 Å", "energy_meV_per_magnetic_atom": 18.6}, {"order": "spins opposed in half of the Al–Al pairs at 5.68 Å, all at 7.96 Å and 1/4 at 10.42 Å", "energy_meV_per_magnetic_atom": 24}]}, "ground_state": {"method": "r²SCAN", "program": "dft", "energy_above_hull_meV_per_atom": 22}, "notes_on_the_results": {"notes": ["By their coarse meshes of k-points, the list's energies can be several meV off.", "The magnetic order is undecided, since the lowest states are too close to rank with confidence. One of them has opposed spins and no net moment, and the values are for another. DFT often gives a metal weak moments that the real one lacks, so this one's may not be real.", "This is the lowest state found from eight collinear starts. The list's distances and energies, per Al, are from rougher runs with fewer k-points, on the structure relaxed from parallel spins. With the two compared states relaxed and with the full k-points, the best other state lies 2.5 meV per Al higher. Most of the moment lies outside the spheres of the atoms that count as magnetic, so these energies aren't couplings between those atoms' spins. The list leaves out further states, from +28 up.", "The minority spin has a gap of 0.10 eV, with the Fermi level within 0.05 eV of its upper edge."]}}